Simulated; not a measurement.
{"property": "capture of carriers at a defect's level", "host": "bixbyite In₂O₃", "formula": "In2O3", "space_group": "Ia-3", "defect": "Mg on a site of In next to Si on a site of In", "symbol": "Mg_In–Si_In", "level": "(+1/0)", "lies_on": "site 1 of In's 2 kinds (6 O at a mean 2.18 Å in the crystal) and site 2 of In's 2 kinds (6 O at a mean 2.19 Å in the crystal)", "method": "Every value is calculated by DFT, and not measured, in our plane-wave PAW DFT code. Each is under its method's name: the screened hybrid HSE06; DD-r²SCAN, which is r²SCAN with a share of 1/ε∞ = 0.232 of unscreened exact exchange; the middle-range hybrid HISS; or plain r²SCAN, whose gap is too narrow. The cell has 160 sites, on r²SCAN's lattice, with one mean-value k-point and smooth cutoffs centred on 510 eV (HSE06 and HISS) and 540 eV (DD-r²SCAN and r²SCAN). Each charge's start came from a search of many sites, shapes and spins in r²SCAN and HSE06, on an earlier build. HSE06 relaxed those starts. To find two states that a downhill path joins, one charge's structure is then given the other charge and relaxed. Each method relaxed both states at those spins, and followed each along the line through the minima, with closed shells kept unpolarised. Lower electronic states were searched for at both minima's structures, and not at the other points. The points take a looser SCF tolerance than the default, which moved a test's energy by under 0.2 meV. Where the carrier leaves its orbital on the defect, the difference of the two curves is extended as a straight line. Levels have Kumagai and Oba's correction (Phys. Rev. B 89, 195205), and count from that method's own band edges. The ions beyond the cell are added, as a second vibration that a point charge displaces, to the relaxation energies, Huang–Rhys factors, light, barriers and cross-sections. Cross-sections follow Alkauskas, Yan and Van de Walle (Phys. Rev. B 90, 075202), on each method's anharmonic curves. All take HSE06's electron–phonon coupling with the bands within 26 meV of the edge, uncorrected for the cell's charge, and a point charge's Sommerfeld factor at HSE06's harmonic mean mass. That analysis is by our own code. There is no spin–orbit coupling, dispersion term, vibrational entropy or narrowing of the gap by vibrations.", "lab_check": {"result": "This kind missed most of the marks that were set before it was compared with measurements. Only its levels passed. The figures are HSE06's, mostly for Si, Ge and GaN, and no gate oxide or silicon nitride was checked.", "levels": "Passed in HSE06 and DD-r²SCAN, and missed in the other two. 55 of 57 were found, and missed by 0.13 eV on average (10% of the gap), and by up to 0.67. DD-r²SCAN's missed by 0.13, HISS's by 0.18 and r²SCAN's by 0.28. Differences within a host missed by 0.14 eV, which is 90% of their mean size, though those over 0.2 eV had the right sign in 93% of pairs. The only three in oxides (Ga₂O₃ and ZnO) were all about 0.4 eV too shallow (34 to 71% of their depth). HSE06's gaps of GaN and AlN are 8% too narrow, and the other hybrids' 5 to 16% too wide. Oxides' gaps may be further off.", "relaxation_energies": "Missed. 20 were too large by 0.17 eV on average (53% of the measured mean), as an offset and not a factor, and the other hybrids' were larger still. In GaN about 0.07 eV of that comes from how the measured ones are defined. Changes within a host were good to 28%, and those over 0.1 eV had the right sign in 96% of pairs. Ten phonon energies were 37% too low, largely as they leave out the ions beyond the cell.", "light": "Missed. All 16 energies were too low, by 0.45 eV on average (17%; DD-r²SCAN's missed by 12% and HISS's by 11%) and by up to 1.3 in ZnO, though changes over 0.2 eV within a host all had the right sign. Ten widths in GaN were within 11% on average, but their order was unreliable.", "cross_sections": "Missed badly. 30 of 44 got a value. The 16 that release under three times their relaxation energy were off by a median factor of 10, and by up to 10⁵. The other 14 were off by a median factor of about 6,000, and by up to 10¹⁰ or more, nearly all too low, as were all 7 at attractive centres.", "barriers": "Missed. The cross-sections' own had a value for only 11, which missed by 0.02 eV on average, or as much as their size. Of the 16 classical barriers on the curves, 8 were under 0.1 eV, and the rest were 0.12 to 2.3 eV. So a high barrier or a small cross-section here doesn't show that the real capture is slow."}, "known_error": "A random sample, of 69 levels of 25 defects, was repeated in HSE06 in a cell about twice as large, at one k-point. In gaps over 2 eV the levels moved by 0.3% of the gap on average, the relaxation energies by 1.5% of their mean and the barriers by 5% of theirs. In narrower gaps those were 1.3%, 7% and 27%, the last mostly in a few cases. Cross-sections typically moved under twofold, but at worst by over 10⁵ (in Ge). By the later, fuller set of those repeats, about one in nine distances between the minima, and one in seven Huang–Rhys factors, moved by 10% or more. Searching 26 crossings in all coordinates changed their barriers by about 20% of their mean, and lowered 5 by over 0.1 eV. In a small cell, VASP's HSE06 repeated 172 sums of the two relaxation energies to 0.3% of their mean in the wider gaps, and to 0.5% in the narrower. In one more it ended in another electronic state, and was 55% higher. A barrier that rests on an extended curve is rough. Searching 61 defects again, with three times the random moves, found a lower state at 7 of their 183 stable charges (4%).", "definitions": "Q is the mass-weighted distance along the straight line from the higher charge's minimum (x = 0) to the lower's (x = 1). A charge's relaxation energy is its energy at the other's structure above its own minimum. Its phonon energy is from the cell's curvature along Q about that minimum, and its Huang–Rhys factor counts the phonons in its relaxation. A barrier on the curves is the least classical energy at which the two states meet, with the carrier at its band's edge. Tunnelling or a crossing off the line can make a real activation energy far lower, and a repulsive centre's field adds to it. Marcus's is (released − λ)²/4λ, for the mean relaxation energy λ, where the two are within twofold. A capture is inverted if it releases more than the final charge's relaxation energy. Light's energies are vertical ones, between the level and that band's edge. They're given where they lie in the gap and both charges keep the carrier on the defect, and don't show that it glows. A width is at half height, for a Gaussian. It takes one vibration along the line for all those in the cell, and so is narrower than they would give wherever soft and stiff ones both take part. A cross-section is for direct capture by many phonons alone, into one final structure, and is the coefficient over √(3kT/m), with the density-of-states mass. It leaves out capture through excited or hydrogen-like states, other vibrations, Auger capture and light, so a real one can be far larger. The carrier is taken to be in its band, though many oxides trap holes by themselves. A host's atom between the sites, with an empty site beside it, has sometimes just swung aside by about 1 Å, with its bonds whole. A small v is a vacancy.", "notes_with_values_in_HSE06_unless_they_name_another_method": ["In this host HSE06 traps a hole with no defect, about 0.12 eV from its band's edge. So a defect binds one only by as much as its level is deeper than that.", "Some of these results are doubtful; see the notes after them."], "band_gap_eV": {"HSE06": 2.6, "DD-r²SCAN": 3.52, "HISS": 3.55, "r²SCAN": 1.67}, "level_above_valence_band_eV": {"HSE06": 1.11, "DD-r²SCAN": 1.7, "HISS": 1.65, "r²SCAN": 0.44}, "distance_between_the_minima_u½Å": {"HSE06": 3.04, "DD-r²SCAN": 3.09, "HISS": 3.21, "r²SCAN": 2.66}, "longest_move_of_an_atom_Å": {"HSE06": 0.19, "DD-r²SCAN": 0.19, "HISS": 0.19, "r²SCAN": 0.17}, "part_of_each_relaxation_energy_from_ions_beyond_the_cell_eV": 0.22, "states": [{"charge": 1, "net_spin_μB": 1, "structure_in_HSE06": "One Si lies 0.34 Å from a 6-fold site of In, with 4 O at 1.66 to 1.69 Å. One Mg lies on a 6-fold site of In, with 6 O at 2.06 to 2.61 Å. Those two atoms are 3.70 Å apart.", "relaxation_is_a_rough_one_from_an_extended_curve_in": "r²SCAN", "relaxation_energy_eV": {"HSE06": 1.02, "DD-r²SCAN": 1.16, "HISS": 1.26, "r²SCAN": 0.61}, "phonon_energy_meV": {"HSE06": 28, "DD-r²SCAN": 29, "HISS": 29, "r²SCAN": 26}, "Huang_Rhys_factor": {"HSE06": 32.0, "DD-r²SCAN": 36.0, "HISS": 39.0, "r²SCAN": 18.0}}, {"charge": 0, "net_spin_μB": 0, "structure_in_HSE06": "One Si lies 0.34 Å from a 6-fold site of In, with 4 O at 1.67 to 1.70 Å. One Mg lies on a 6-fold site of In, with 5 O at 2.01 to 2.18 Å. Those two atoms are 3.71 Å apart.", "relaxation_energy_eV": {"HSE06": 1.18, "DD-r²SCAN": 1.25, "HISS": 1.33, "r²SCAN": 0.96}, "phonon_energy_meV": {"HSE06": 30, "DD-r²SCAN": 31, "HISS": 31, "r²SCAN": 30}, "Huang_Rhys_factor": {"HSE06": 35.0, "DD-r²SCAN": 36.0, "HISS": 39.0, "r²SCAN": 27.0}}], "electron_capture": {"reaction": "Mg_In–Si_In(+1) + e⁻ → Mg_In–Si_In(0)", "centre": "attractive", "energy_released_eV": {"HSE06": 1.49, "DD-r²SCAN": 1.82, "HISS": 1.9, "r²SCAN": 1.23}, "barrier_on_the_curves_eV": {"HSE06": 0.02, "DD-r²SCAN": 0.07, "HISS": 0.06, "r²SCAN": 0.02}, "Marcus's_barrier_eV": {"HSE06": 0.04, "DD-r²SCAN": 0.08, "HISS": 0.07, "r²SCAN": 0.06}, "emitted_light_eV": {"HSE06": 0.32, "DD-r²SCAN": 0.57, "HISS": 0.56, "r²SCAN": 0.27}, "absorbed_light_that_frees_the_carrier_eV": {"HSE06": 2.51, "DD-r²SCAN": 2.97, "HISS": 3.16}, "doubts_on_the_cross_section": "An attractive centre often captures much faster through its hydrogen-like states.", "direct_multiphonon_cross_section_at_300_K_cm²": {"HSE06": 1.3e-16, "DD-r²SCAN": 3.7e-17, "HISS": 4.5e-17, "r²SCAN": 1.2e-16}, "its_range_among_the_hybrids_in_decades": 0.5, "in_HSE06": {"coupling_eV_per_u½Å": 0.0016, "coupling_taken_at": "Mg_In–Si_In(0)", "Sommerfeld_factor_at_300_K": 7.3, "coefficient_at_300_K_cm³_per_s": 3.2e-09, "cross_section_cm²": {"150 K": 2.2e-16, "450 K": 8.9e-17}, "its_activation_energy_near_300_K_eV": -0.02}}, "hole_capture": {"reaction": "Mg_In–Si_In(0) + h⁺ → Mg_In–Si_In(+1)", "centre": "neutral", "energy_released_eV": {"HSE06": 1.11, "DD-r²SCAN": 1.7, "HISS": 1.65, "r²SCAN": 0.44}, "barrier_rests_on_an_extended_curve_in": "HSE06, DD-r²SCAN, HISS and r²SCAN", "barrier_on_the_curves_eV": {"HSE06": 0.0, "DD-r²SCAN": 0.08, "HISS": 0.03, "r²SCAN": 0.02}, "Marcus's_barrier_eV": {"HSE06": 0.0, "DD-r²SCAN": 0.05, "HISS": 0.02, "r²SCAN": 0.04}, "emitted_light_eV": {"HSE06": 0.1, "DD-r²SCAN": 0.55, "HISS": 0.39}, "absorbed_light_that_frees_the_carrier_eV": {"HSE06": 2.29, "DD-r²SCAN": 2.95, "HISS": 2.98, "r²SCAN": 1.4}, "direct_multiphonon_cross_section_at_300_K_cm²": {"HSE06": 3.6e-15, "DD-r²SCAN": 4.5e-16, "HISS": 1.4e-15, "r²SCAN": 1.9e-15}, "its_range_among_the_hybrids_in_decades": 0.9, "in_HSE06": {"coupling_eV_per_u½Å": 0.0075, "coupling_taken_at": "Mg_In–Si_In(+1)", "Sommerfeld_factor_at_300_K": 1.0, "coefficient_at_300_K_cm³_per_s": 1.9e-08, "cross_section_cm²": {"150 K": 5.4e-15, "450 K": 2.6e-15}, "its_activation_energy_near_300_K_eV": -0.02}}, "agreement_between_methods": {"the_level_lies": {"in the gap's lower half": "HSE06, DD-r²SCAN, HISS and r²SCAN"}, "the_lower_barrier_on_the_curves_is": {"neither, within 0.05 eV or both too high": "HSE06, DD-r²SCAN, HISS and r²SCAN"}, "the_electron's_capture_is": {"inverted": "HSE06, DD-r²SCAN, HISS and r²SCAN"}, "the_hole's_capture_is": {"inverted": "HSE06, DD-r²SCAN and HISS", "not inverted": "r²SCAN"}, "range_of_λ_among_the_hybrids_as_percent_of_its_mean": 17}, "atoms_in_HSE06": {"orbital_that_takes_the_carrier": "By Löwdin's projections at x = 0.5 and one k-point, which can make like atoms differ, it has 75% on O8 (mostly p) and 6% on O3 (mostly p), and 2% on the half of the atoms that is furthest from the defect.", "bonds_and_near_distances_that_change_most_Å_from_+1_to_0": ["O8–In1 2.241 → 2.072", "In4–O3 2.600 → 2.455", "In2–O3 2.626 → 2.482", "O8–Mg1 2.127 → 2.009", "O11–In3 2.211 → 2.312", "O8–In3 2.134 → 2.034"], "columns": "atom | place at x = 0, in Å from the defect's middle | move to x = 1, in Å | moments at x = 0 and 1, in μB | Bader charges likewise", "nearest_atoms": ["Si1 | -1.32 -0.04 -1.30 | 0.00 0.01 -0.05 | 0.00 0.00 | 3.27 3.26", "Mg1 | 1.32 0.04 1.30 | 0.00 0.12 -0.05 | 0.01 0.00 | 1.76 1.76", "O1 | -0.53 -1.02 -0.21 | -0.08 -0.10 -0.09 | 0.03 0.00 | -1.56 -1.56", "O2 | -2.38 -0.88 -2.28 | -0.02 -0.01 -0.05 | 0.00 0.00 | -1.53 -1.51", "O3 | -0.48 1.04 -2.26 | -0.05 -0.05 -0.18 | 0.06 0.00 | -1.52 -1.54", "O4 | -2.34 0.88 -0.31 | -0.04 -0.01 -0.07 | 0.00 0.00 | -1.51 -1.52", "O5 | 2.64 1.34 2.19 | 0.04 0.02 0.03 | 0.01 0.00 | -1.37 -1.38", "O6 | 2.15 -1.39 2.55 | -0.01 0.02 0.00 | 0.00 0.00 | -1.38 -1.37", "O7 | 2.47 -0.94 -0.18 | -0.01 0.00 -0.01 | 0.00 0.00 | -1.37 -1.37", "O8 | 0.48 1.59 0.10 | -0.09 -0.07 -0.01 | 0.81 0.00 | -0.83 -1.38", "O9 | -0.13 0.94 2.62 | 0.03 0.01 0.06 | 0.00 0.00 | -1.36 -1.37", "O10 | 0.34 -1.60 -2.73 | 0.03 -0.04 -0.04 | 0.00 0.00 | -1.30 -1.30", "In1 | -1.33 2.17 1.29 | 0.11 -0.01 -0.07 | 0.01 0.00 | 1.98 1.97", "In2 | 1.25 -0.12 -3.86 | -0.04 0.03 0.01 | 0.00 0.00 | 1.96 1.97", "In3 | 1.23 2.51 -1.67 | -0.05 -0.05 0.14 | 0.00 0.00 | 1.99 1.96", "In4 | -1.38 2.89 -3.85 | 0.01 -0.05 0.03 | 0.00 0.00 | 1.95 1.96", "O11 | 2.62 3.71 -2.90 | -0.02 -0.02 0.03 | 0.00 0.00 | -1.31 -1.31"]}, "curves_in_HSE06": {"columns": "x | Q in u½Å | the cell's energy in eV above its own minimum, of Mg_In–Si_In(+1) | of Mg_In–Si_In(0). Brackets mark a point that the curve leaves out, as one charge's electrons are changing their state there or before it, and a dash one that wasn't obtained.", "points": ["-1.76 | -5.36 | 2.593 | (5.735)", "-1.29 | -3.91 | 1.396 | (4.298)", "-0.84 | -2.55 | 0.598 | 2.994", "-0.41 | -1.24 | 0.141 | 1.827", "0.00 | 0.00 | 0.000 | 0.953", "0.25 | 0.76 | 0.053 | 0.546", "0.50 | 1.52 | 0.211 | 0.247", "0.75 | 2.28 | 0.466 | 0.063", "1.00 | 3.04 | 0.795 | 0.000", "1.37 | 4.18 | (1.168) | 0.147", "1.75 | 5.33 | – | 0.609", "2.13 | 6.48 | – | 1.410", "2.52 | 7.66 | – | 2.611"]}, "host_crystal": {"primitive_cell_Å": ["5.0785 5.0785 5.0785", "5.0785 -5.0785 -5.0785", "-5.0785 5.0785 -5.0785"], "supercell_matrix": [[-1, 1, 0], [-1, -1, -2], [-1, -2, -1]], "nearest_image_Å": 14.4, "means_over_directions_in_r²SCAN": {"optical_permittivity": 4.31, "static_permittivity": 10.5, "mean_longitudinal_optical_phonon_meV": 70}, "masses_of_one_band_and_valley_in_HSE06": {"electron": {"density_of_states": 0.22, "harmonic_mean": 0.22}, "hole": {"density_of_states": 5.0, "harmonic_mean": 4.4}}}, "notes_on_the_results": {"notes_with_values_in_HSE06_unless_they_name_another_method": ["The search for starts, in HSE06 or r²SCAN, met a state well under its own lowest Mg_In–Si_In(+1), at this charge or another, in which the host had rearranged further or another defect had formed. That state wasn't taken as a start.", "This Mg_In–Si_In(0) lies 0.13 eV above the lowest that was found at that charge, which lies on site 2 of In's 2 kinds (6 O at a mean 2.19 Å in the crystal) and site 2 of In's 2 kinds (6 O at a mean 2.19 Å in the crystal). The level between the two charges' lowest states, which needs a change of site, is at 0.99 eV from the valence band's edge."]}, "run_times": ["HSE06 relaxation and search for lower electronic states in our DFT code, 4 runs (160 atoms): 26 to 55 s each on one H100.", "HSE06 in our DFT code: both charges' relaxations, the points of both curves, and the searches for lower electronic states (160 atoms): 225 s on one H100.", "HSE06 relaxation of the perfect supercell, and band edges in the primitive cell, in our DFT code (160 atoms): 18 s on one H200.", "HSE06 electron–phonon couplings with the band edges in our DFT code (160 atoms): 253 s on one H100.", "DD-r²SCAN in our DFT code: both charges' relaxations, the points of both curves, and the searches for lower electronic states (160 atoms): 270 s on one H100.", "DD-r²SCAN relaxation of the perfect supercell, and band edges in the primitive cell, in our DFT code (160 atoms): 17 s on one H100.", "HISS in our DFT code: both charges' relaxations, the points of both curves, and the searches for lower electronic states (160 atoms): 301 s on one H100.", "HISS relaxation of the perfect supercell, and band edges in the primitive cell, in our DFT code (160 atoms): 38 s on one H200.", "r²SCAN in our DFT code: both charges' relaxations, the points of both curves, and the searches for lower electronic states (160 atoms): 1,138 s on 32 vCPUs (Intel Xeon 6975P-C).", "r²SCAN relaxation of the perfect supercell, and band edges in the primitive cell, in our DFT code (160 atoms): 28 s on 32 vCPUs (AMD EPYC)."]}